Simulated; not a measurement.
{"formula": "Pd7SnGe2", "space_group": "I4/mmm", "property": "Bader charges", "method": {"name": "r²SCAN, with Bader's analysis of the density", "program": "our DFT code", "known_error": "In our tests on over 100 crystals, our DFT code's and VASP's mean charges of an element differed by 0.01 e in the median, and by about 0.3 e at most, in perchlorates, where our DFT code's match a calculation with all the electrons."}, "notes": ["Sites are numbered by element in the order of the structure's list, and are given only where an element's atoms differ by 0.05 e or more.", "A Bader charge is not an oxidation state: in a salt it's usually smaller, and in an alloy it also counts how the atoms share the space.", "Our own script averages the atoms' charges, and gives any maximum of the density on a bond between two like atoms of a non-metal or metalloid to those atoms.", "Electrons between the atoms, as in an electride, count as an atom's unless the density has a maximum there.", "The values leave out spin–orbit coupling."], "values": {"mean_charges_e": {"Pd": -0.26, "Sn": 0.81, "Ge": 0.5}, "charges_of_unlike_sites_e": {"Pd1": -0.32, "Pd2": -0.21, "Pd3": -0.27}, "mean_basin_volumes_Å3": {"Pd": 17.2, "Sn": 16.0, "Ge": 12.9}}, "structure": {"cell": {"a": 4.028, "c": 19.969}, "sites": [["Pd", "2a", 0, 0, 0], ["Pd", "4d", 0, 0.5, 0.25], ["Pd", "8g", 0, 0.5, 0.1008], ["Sn", "2b", 0, 0, 0.5], ["Ge", "4e", 0, 0, 0.1737]], "relaxed_in": "r²SCAN", "starting_structure": "a calculated one from the Alexandria database"}, "ground_state": {"method": "r²SCAN", "program": "our DFT code", "energy_above_hull_meV_per_atom": 30, "magnetic_order": "none"}, "run_times": {"this_property": ["Our DFT code, r²SCAN single point with Bader charges (10 atoms, 576 k-points): 29 s on 4 vCPUs (AMD EPYC)."]}}